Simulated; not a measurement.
{"material": "amorphous In₁₂Ge₇Te₈₁", "family": "selector and phase-change alloys", "design": {"base": "Te", "second": "Ge", "second_percent": 7, "third": "In", "third_percent": 12, "fourth": null, "fourth_percent": 0}, "nominal_atomic_percent": {"Ge": 7.0, "In": 12.0, "Te": 81.0}, "method": "One cell of this glass, which learned potentials quenched from the melt and DFT then relaxed. One cell's values scatter about the glass's. The melts were cooled under a load, which was chosen to bring six trial glasses near their measured densities. So fast a quench leaves more disorder than a real glass has, and the composition may really crystallise or unmix. VASP then calculated the cells in r²SCAN+rVV10 at one k-point, without spin. A cell counts as relaxed if no force is over 0.15 eV/Å. A learned potential proposes how the ions follow a strain or a field, and directions in which it slides are pinned. That can leave one cell's modulus a fifth too high. The moduli are Voigt's averages, an upper bound. Neighbours are counted within 0.4 Å of the sum of their covalent radii but not across four-membered rings, and their means are over the atoms. The mean bond length averages each kind of bond's median. The formation energy is from the elements' crystals and molecules, whose runs had their own cutoff and k-meshes, with no correction. The electrons' responses are plain r²SCAN's. The spectrum is of independent electrons on a finer mesh, with the empty bands raised by HSE06's shift. Tauc's line is fitted where α is 100,000 to 400,000 per cm. The index is at 1550 nm, from that spectrum alone. The index leaves out the defects' absorption, below the Tauc gap or under 0.25 eV in r²SCAN. A nearly gapless cell's index can be a fifth from the others'.", "check_against_measurements": {"summary": "Against measurements on chalcogenide films and glasses, this method's mean error, and its root-mean-square error in a change, were: density 3% low and 4% (32 cases, and 1 with no value); Young's modulus 14% low and 20% (32 cases); index 7% high and 11% (18 cases); dielectric constant κ 4% high and 24% (8 cases, and 2 with no value); Tauc gap 22% low and 29% (27 cases). Over amorphous materials of all sorts, they were 1% high and 2% for 50 bond lengths, and 1% high and 13% for 53 coordination numbers. Between like materials the Tauc gap did no better than predicting no change. There were too few cases to judge dielectric constant κ. No formation energy or thermal conductivity was compared.", "properties": {"density": {"bar": "met", "least_change_taken_as_resolved": "10%"}, "Young's modulus": {"bar": "missed, with an error in a change of 20%, against a bar of 13% and 44% for predicting no change", "least_change_taken_as_resolved": "22%"}, "refractive index": {"bar": "missed, with an error in a change of 11%, against a bar of 3.5% and 22% for predicting no change", "least_change_taken_as_resolved": "13%"}, "mean bond length": {"bar": "missed, with an error in a change of 2.7% among films, against a bar of 2% and 22% for predicting no change", "least_change_taken_as_resolved": "4%"}, "mean coordination number": {"bar": "missed, with an error in a change of 13% (15% among films), against a bar of 10% and 69% for predicting no change", "least_change_taken_as_resolved": "17%"}}, "failed": {"Tauc gap, between like materials": "an error in a change of 29%, against a bar of 9% and 24% for predicting no change"}}, "atoms_in_the_cell": {"Ge": 7, "In": 12, "Te": 81}, "density_g_per_cm3": 5.64, "youngs_modulus_gpa": 20.052, "mean_coordination": 2.64, "mean_bond_length_angstrom": 2.804, "formation_energy_ev_per_atom": -0.024, "bulk_modulus_gpa": 16.76, "shear_modulus_gpa": 7.709, "failures": [], "structure_from_the_learned_potential": {"cubic_cell_side_angstrom": 15.196, "positions_angstrom": {"Ge": [[2.042, 5.335, 15.057], [3.739, 2.325, 1.348], [13.954, 11.394, 2.412], [4.383, 11.345, 9.236], [14.964, 0.252, 11.703], [5.312, 6.098, 11.671], [7.367, 6.059, 13.179]], "In": [[11.248, 1.255, 15.14], [6.672, 9.572, 11.439], [7.647, 2.655, 5.76], [14.038, 3.501, 14.138], [13.345, 10.352, 8.962], [11.133, 11.126, 5.162], [0.519, 13.229, 7.95], [10.095, 12.839, 1.404], [14.028, 8.192, 5.263], [3.324, 14.846, 6.612], [10.095, 5.173, 0.787], [6.943, 10.905, 7.234]], "Te": [[1.31, 1.337, 9.847], [12.049, 13.63, 5.934], [6.632, 6.688, 1.97], [14.43, 7.475, 1.28], [4.912, 11.011, 0.752], [3.769, 3.558, 14.268], [6.629, 0.606, 4.033], [10.904, 14.813, 3.299], [3.064, 13.689, 9.213], [0.786, 10.347, 7.791], [0.067, 12.897, 11.581], [8.964, 11.944, 14.112], [9.768, 2.7, 9.605], [11.75, 5.234, 8.984], [6.428, 5.083, 6.371], [2.985, 3.27, 5.097], [7.547, 11.734, 2.604], [2.267, 9.871, 10.099], [8.746, 14.325, 5.06], [2.929, 8.041, 3.366], [0.738, 14.763, 5.653], [3.331, 7.592, 0.198], [14.296, 13.937, 2.26], [11.821, 9.034, 6.9], [1.778, 5.786, 9.899], [8.393, 10.227, 4.808], [11.159, 4.422, 5.239], [3.19, 11.038, 13.577], [9.316, 6.727, 8.957], [9.295, 7.28, 2.507], [8.698, 10.554, 9.55], [7.945, 0.174, 13.13], [1.52, 13.287, 14.168], [11.537, 10.462, 2.42], [9.614, 5.713, 11.868], [12.626, 6.659, 3.33], [2.236, 14.057, 1.77], [2.792, 10.816, 2.534], [0.931, 4.776, 2.16], [12.926, 13.148, 8.743], [4.241, 10.621, 6.329], [11.478, 6.491, 13.781], [0.415, 1.148, 14.067], [0.071, 10.632, 4.515], [13.428, 8.665, 11.158], [7.314, 8.534, 14.018], [6.016, 7.526, 9.618], [7.138, 3.437, 9.972], [13.28, 2.56, 5.046], [12.959, 1.703, 7.632], [7.951, 13.233, 10.204], [12.413, 3.425, 1.339], [14.03, 6.94, 9.004], [9.445, 1.141, 7.295], [3.611, 7.845, 12.603], [14.928, 10.103, 0.263], [4.326, 2.189, 7.25], [10.333, 9.384, 14.014], [12.865, 10.681, 13.589], [6.722, 13.66, 7.588], [4.794, 15.169, 0.915], [5.56, 8.183, 4.101], [12.508, 13.934, 14.885], [12.441, 0.603, 10.979], [11.712, 2.696, 12.654], [7.634, 4.172, 14.959], [6.002, 0.929, 10.252], [9.368, 3.291, 3.492], [4.915, 3.776, 3.205], [5.425, 12.105, 12.018], [0.275, 5.679, 13.168], [10.741, 13.557, 12.575], [2.564, 6.691, 7.358], [5.178, 0.699, 13.055], [0.385, 5.934, 5.861], [14.886, 3.312, 8.89], [1.23, 1.95, 2.032], [8.634, 6.701, 6.18], [4.987, 13.147, 5.078], [8.592, 0.577, 0.616], [3.906, 4.119, 10.708]]}}, "structure_relaxed_by_dft": {"cubic_cell_side_angstrom": 15.324, "positions_angstrom": {"Ge": [[1.937, 5.213, 15.17], [3.774, 2.196, 1.205], [14.156, 11.513, 2.527], [4.49, 11.389, 9.423], [14.895, 0.244, 11.761], [5.304, 6.162, 11.813], [7.37, 6.036, 13.304]], "In": [[11.309, 1.235, 15.259], [6.868, 9.643, 11.571], [7.329, 2.601, 6.051], [14.048, 3.448, 14.185], [13.458, 10.53, 9.078], [11.311, 11.294, 5.219], [0.501, 13.583, 8.5], [10.26, 13.006, 1.45], [14.168, 8.267, 5.316], [3.359, 14.849, 6.616], [9.998, 4.966, 0.947], [7.192, 11.029, 7.262]], "Te": [[1.145, 1.227, 9.857], [12.125, 13.829, 6.03], [6.493, 6.88, 1.881], [14.761, 7.581, 1.576], [4.757, 11.024, 0.749], [3.641, 3.463, 14.251], [6.789, 0.703, 3.97], [11.023, 15.051, 3.304], [3.384, 13.859, 9.298], [0.831, 10.663, 8.02], [15.295, 13.004, 11.511], [9.057, 11.947, 14.341], [9.79, 2.883, 9.587], [11.874, 5.379, 9.153], [6.57, 5.314, 6.238], [3.276, 3.572, 5.01], [7.777, 11.763, 2.55], [2.263, 10.07, 10.308], [8.879, 14.503, 5.019], [2.922, 8.188, 3.533], [0.704, 14.7, 5.881], [3.211, 7.496, 0.245], [14.429, 14.034, 2.272], [11.987, 9.202, 6.966], [1.814, 5.84, 9.972], [8.584, 10.323, 4.793], [11.411, 4.409, 5.24], [3.239, 11.045, 13.69], [9.534, 6.922, 8.94], [9.133, 7.341, 2.358], [8.859, 10.703, 9.691], [8.047, 0.158, 13.15], [1.545, 13.356, 14.153], [11.716, 10.622, 2.481], [9.633, 5.904, 11.973], [12.736, 6.669, 3.419], [2.271, 14.075, 1.56], [2.677, 10.896, 2.61], [0.944, 4.579, 2.182], [12.793, 13.286, 8.797], [4.494, 10.701, 6.327], [11.381, 6.41, 14.072], [0.318, 1.095, 14.098], [0.035, 10.786, 4.711], [13.6, 8.805, 11.274], [7.366, 8.563, 14.163], [5.964, 7.691, 9.786], [7.125, 3.522, 9.923], [13.501, 2.515, 4.972], [13.063, 1.756, 7.581], [7.962, 13.335, 10.353], [12.541, 3.402, 1.32], [14.125, 7.095, 9.095], [9.448, 1.216, 7.356], [3.515, 7.811, 12.819], [15.166, 10.134, 0.417], [4.411, 2.143, 7.134], [10.392, 9.333, 14.348], [13.016, 10.553, 13.958], [6.884, 13.798, 7.619], [4.836, 15.163, 0.787], [5.596, 8.485, 4.054], [12.578, 14.03, 14.947], [12.368, 0.611, 11.012], [11.668, 2.673, 12.742], [7.564, 4.099, 15.042], [5.968, 0.987, 10.239], [9.442, 3.441, 3.609], [5.101, 3.673, 2.972], [5.516, 12.149, 12.081], [0.174, 5.647, 13.266], [10.755, 13.577, 12.736], [2.623, 6.896, 7.504], [5.255, 0.726, 12.99], [0.527, 6.092, 5.917], [14.948, 3.31, 8.906], [1.316, 1.774, 2.019], [8.899, 6.724, 6.194], [5.19, 13.232, 5.106], [8.638, 0.523, 0.54], [3.959, 4.203, 10.68]]}}, "run_times": ["melt and quench on a learned NEP in LAMMPS, and an anneal on PET-MAD-S 1.6, 6 runs (100 atoms): 868 to 1,350 s each on 4 vCPUs (AMD EPYC).", "r²SCAN+rVV10 relaxation in VASP, 6 runs (100 atoms): 704 to 2,604 s each on 16 vCPUs (AMD EPYC, Intel Xeon).", "r²SCAN response to a field in VASP, with no result, 3 runs: 84 to 4,885 s each on 16 vCPUs (AMD EPYC, Intel Xeon).", "r²SCAN+rVV10 elastic constants in VASP, 6 runs (100 atoms): 942 to 2,334 s each on 16 vCPUs (AMD EPYC, Intel Xeon).", "HSE06 levels in VASP, 4 runs (100 atoms): 238 to 1,498 s each on 16 vCPUs (AMD EPYC, Intel Xeon).", "r²SCAN optical spectrum in VASP, 4 runs (100 atoms): 738 to 1,120 s each on 16 vCPUs (AMD EPYC).", "r²SCAN response to a field in VASP (100 atoms): 2,756 s on 16 vCPUs (AMD EPYC).", "r²SCAN+rVV10 force constants in VASP (100 atoms): 773 s on 16 vCPUs (AMD EPYC)."]}